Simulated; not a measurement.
{"formula": "KAg2VCl6", "space_group": "R3", "property": "refractive index and optical absorption", "method": {"name": "r²SCAN+U+rVV10 by independent particles, moved to HSE06's gap, without excitons, local fields, phonons or spin–orbit coupling", "program": "dft", "known_error": "We have no test on magnets, and in our tests on 54 other crystals with direct gaps over 1.2 eV, it missed the refractive index measured below the gap by 3% on average."}, "notes": ["HSE06 can hold up moments and open a false gap in a compound that is really a metal, as many with one d electron or a mixed valence are.", "The onsets share the error of HSE06's gap. In our tests on 44 magnetic insulators of 3d metals, HSE06 missed the measured gap, mostly an edge of absorption, by 0.7 eV on average, and was usually too wide.", "The remaining notes are on the crystal's structure and ground state.", "In our tests on five chlorides and bromides, the gap in r²SCAN with a U was up to 1.5 eV too narrow.", "r²SCAN+U+rVV10 can choose the wrong magnetic order, or give one to a crystal that really has none."], "caution": "Some of these results are doubtful; see the notes after them.", "values": {"refractive_index_at_long_wavelengths": 1.87, "electronic_permittivity": 3.51, "refractive_index_at_589_nm": 1.95, "refractive_index_at_589_nm_by_polarisation": {"across c": 1.98, "along c": 1.91}, "birefringence_at_long_wavelengths": 0.036, "birefringence_at_589_nm": 0.068, "abbe_number": null, "onset_of_direct_absorption_at_1_per_μm_eV": 2.4, "onset_above_band_gap_eV": 0.04, "onset_of_direct_absorption_at_10_per_μm_eV": 4.49, "direct_absorption_at_589_nm_per_μm": 0, "efficiency_of_an_ideal_solar_cell_0.5_μm_thick_by_direct_absorption_percent": 12.4}, "structure": {"cell": {"a": 6.83, "c": 18.2}, "sites": [["K", "3a", 0, 0, 0], ["Ag", "3a", 0, 0, 0.1917], ["Ag", "3a", 0, 0, 0.7138], ["V", "3a", 0, 0, 0.5125], ["Cl", "9b", 0.0019, 0.2958, 0.4401], ["Cl", "9b", 0.0699, 0.6971, 0.2586]], "relaxed_in": "r²SCAN+U+rVV10 (U = 1 eV on V)", "starting_structure": "a calculated one from the Alexandria database"}, "ground_state": {"method": "r²SCAN+U+rVV10", "program": "dft", "energy_above_hull_meV_per_atom": 49, "magnetic_order": "ferromagnetic", "kind_of_order_is_decided_in_this_method": false}, "notes_on_the_results": {"notes": ["Those differ slightly, which adds to the error of any difference between the runs, and can by itself fail a check.", "Every transition is moved up by 1.36 eV, which makes the least direct gap 2.37 eV, as in HSE06. That is also its band gap, to within 0.02 eV.", "The transition across r²SCAN+U+rVV10's least direct gap, at Γ, is weak: its Kane energy 2|p|²/m is 0.07 eV, as a mean over polarisations (0.10 across c and 0.00 along c). That is summed over the 2 transitions within about 0.03 eV of the lowest. No transition at that point up to 3.0 eV higher has a mean Kane energy of 1 eV.", "Some polarisation reaches 1 per μm at 2.38 eV, and at 2.50 eV all of them do, a spread of 0.12 eV. By axis, it is first reached at 2.38 eV across c and 2.50 eV along c.", "Up to 9 eV, the mean ε₂, smoothed by 0.1 eV, has peaks of 0.67 at 2.6 eV, 2.6 at 7.5 eV and 3.1 at 8.4 eV.", "The mean index rises by 0.0896 from 656 to 486 nm, for an Abbe number of 10.7, which doesn't count, since the crystal absorbs at or near those wavelengths.", "Sunlight (AM1.5G) offers 8.2 mA/cm² above the band gap of 2.35 eV, of which a film 500 nm thick on a mirror, with no reflection at its front, absorbs 6.6. With only the radiative loss of a perfect absorber with that gap, a film's efficiency would be 12.4%. That is as uncertain as the absorption near the edge.", "The shift exceeds the gap that it corrects, so the strength of the absorption near the edge is uncertain. Where that absorption is strong, the index is uncertain too, even at long wavelengths. In a magnet one shift for all transitions is crude, and those within an ion's own shell, which colour many such crystals, are missing.", "The remaining notes are on the crystal's structure and ground state.", "Started from a learned potential's guess instead, DFT relaxes the crystal into another form, with space group R-3 and 26.53 Å³ per atom, which is 10 meV per atom lower, and which the energy above the hull doesn't count.", "The magnetic order is undecided, since the lowest states are too close to rank with confidence.", "The gap depends on the order: in r²SCAN+U+rVV10 and on the same k-points, another state, with opposed spins and no net moment, has a gap that is 0.08 eV wider."]}, "run_times": {"this_property": ["HSE06 single point with band energies (10 atoms, 3×3×3 k-mesh, bands at 4 k-points, spin-polarised): 2.0 min on 16 vCPUs (Intel Xeon).", "PBEsol+U single point (10 atoms, 16 k-points, spin-polarised): 15 s on 4 vCPUs (Intel Xeon).", "PBEsol+U search for the lowest filling of the orbitals (10 atoms, 16 k-points, spin-polarised, light settings): 2.0 min on 4 vCPUs (Intel Xeon).", "PBEsol+U single point, 3 runs (10 atoms, 16 k-points, spin-polarised): 23 to 28 s each on 4 vCPUs (Intel Xeon), summing to 75 s.", "HSE06 single point with band energies (10 atoms, 3×3×3 k-mesh, bands at 4 k-points, spin-polarised): 2.5 min on 16 vCPUs (Intel Xeon).", "r²SCAN+U+rVV10 single point with independent-particle optics (10 atoms, 200 k-points, 103 bands, k·p interpolation between the k-points, spin-polarised): 52 s on 16 vCPUs (Intel Xeon).", "r²SCAN+U+rVV10 single point with independent-particle optics (10 atoms, 200 k-points, 1 k-point for the optics, 21 empty bands, spin-polarised): 46 s on 16 vCPUs (Intel Xeon).", "Together these used 1.9 vCPU-hours."]}}